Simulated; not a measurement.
{"material": "amorphous Ga₀.₇Al₀.₃O₀.₉₁N₀.₃₉ on InAlAs₂", "family": "amorphous insulators on silicon, germanium and other cubic channels", "design": {"channel": "InAlAs2", "host": "Ga", "guest": "Al", "share": 0.3, "nitrogen": 0.3}, "what": "one periodic stack of amorphous Ga₀.₇Al₀.₃O₀.₉₁N₀.₃₉ and InAlAs₂(001), with two interfaces", "formula": "Al47Ga54In24As40N33O78", "method": "A stack is periodic, with two abrupt interfaces on InAlAs₂(001), and has no native oxide, interlayer, hydrogen or fixed charge. Both of the channel's faces end in Al and In. The insulator has just enough extra anions to take the electrons of the faces' cut bonds. The channel is an unstrained, ordered cell of eight atoms, and not a random alloy. The insulator was melted and quenched between the faces by the learned potential PET-MAD, with every mass set to 25 u, under restraints that keep the channel whole, its back bonds free of anions, the anions apart and the film unpolarised. Then r²SCAN relaxed it for up to about eight steps at one k-point, with the channel's inner planes held, and lined up the two sides by the potentials at their atoms. The insulator's edges are medians over 6 cells of the glass alone, which PET-MAD quenched and r²SCAN relaxed. They are from PBE0 with 1/ε∞ of exact exchange, in one snapshot of PET-MAD's zero-point and 300 K vibrations. The channel's edges are HSE06's at r²SCAN's lattice, with the valence edge raised as spin–orbit coupling raises r²SCAN's. The code is our DFT code, but for the channel's lattice and spin–orbit shift and the glass's ε∞, which are VASP's.", "check_against_measurements": {"summary": "This method failed its check, against internal photoemission from one group on 12 channels and photoemission from seven groups on silicon. Between channels, a change in the insulator's conduction edge over the channel's valence edge was 0.68 eV off (root mean square), where 0.5 was allowed and predicting no change gives 0.70. A change of insulator was 0.69 eV off for electrons, against 0.64, and 0.87 for holes, against 0.92. Without silica, both were about twice as far off as predicting no change. Against internal photoemission, the conduction edges of insulators other than silica lay 0.5 eV too low on silicon, on average, and 0.5 eV too high on germanium. Barriers for holes were 0.7 eV too high on average, and Al₂O₃'s and HfO₂'s on silicon 0.9 to 2.3 eV too high. Nine of the alloy channels weren't compared, SiGe among them. The channel's gap, which the barrier for electrons subtracts, is unchecked, as are the density, the permittivity and the bonds.", "properties": {}}, "caveats": ["The potential feels no long-range field, and it sets where the ions near the interface end up, and so the interface's dipole. Melting eight pairs again in r²SCAN moved their mean barriers by up to 0.7 eV, and the standard errors leave that out.", "A stack has a gap if r²SCAN gives it over 0.3 eV at its one k-point. The others are averaged in, and the mean is unsound if they are the majority.", "By our own rule, a cell is partly crystallised if its cations' strongest Bragg peak is over half a perfect crystal's. Glassy ones have 0.15 to 0.4 of it, and some lie between.", "The hybrid's gaps of these glasses can miss those of real films by about 2 eV either way. Silica's is 9.9 eV against a measured 8.9 (Afanas'ev and Stesmans, 2000)."], "this_stack": {"electron_barrier_ev": 0.53, "hole_barrier_ev": 2.14, "r2scan_gap_at_one_k_point_ev": 1.184}, "mean_of_all_stacks": {"electron_barrier_ev": 0.018, "hole_barrier_ev": 2.652, "percent_with_a_gap": 100.0}, "partly_crystallised": false, "strongest_bragg_peak_of_the_cations": 0.197, "mean_atom_of_the_channel_faces": {"bonds_to_insulator_anions": 2.0, "bonds_to_insulator_cations": 0.312, "bonds_along_the_face": 0.0, "share_with_under_four_bonds": 0.062}, "largest_force_left_ev_angstrom": 0.101, "quench_ps": 14.4, "structure_from_learned_potential": {"lattice_angstrom": [[11.771, 0.0, 0.0], [0.0, 11.771, 0.0], [0.0, 0.0, 34.449]], "sites_fractional": [["Al", 0.9993, 0.9807, 0.4178], ["In", 0.2193, 0.211, 0.4303], ["Al", 0.9649, 0.4691, 0.4321], ["In", 0.2958, 0.7841, 0.4233], ["Al", 0.4967, 0.0316, 0.4453], ["In", 0.7531, 0.2308, 0.429], ["Al", 0.5245, 0.5352, 0.4313], ["In", 0.7476, 0.7456, 0.4221], ["As", 0.1095, 0.3694, 0.3901], ["As", 0.3899, 0.1291, 0.3895], ["As", 0.1221, 0.8561, 0.3806], ["As", 0.3978, 0.6279, 0.3836], ["As", 0.6141, 0.3749, 0.3912], ["As", 0.8868, 0.1221, 0.3815], ["As", 0.6102, 0.8888, 0.3892], ["As", 0.8859, 0.6134, 0.3841], ["Al", 0.001, 0.2521, 0.3419], ["In", 0.2544, 0.0023, 0.3435], ["Al", 0.9971, 0.7406, 0.341], ["In", 0.2493, 0.4983, 0.3448], ["Al", 0.4994, 0.2549, 0.3449], ["In", 0.7453, 0.9947, 0.3419], ["Al", 0.5091, 0.7591, 0.3426], ["In", 0.7438, 0.4937, 0.3428], ["As", 0.1142, 0.125, 0.299], ["As", 0.3858, 0.375, 0.299], ["As", 0.1142, 0.625, 0.299], ["As", 0.3858, 0.875, 0.299], ["As", 0.6142, 0.125, 0.299], ["As", 0.8858, 0.375, 0.299], ["As", 0.6142, 0.625, 0.299], ["As", 0.8858, 0.875, 0.299], ["Al", 0.0, 0.0, 0.2563], ["In", 0.25, 0.25, 0.2563], ["Al", 0.0, 0.5, 0.2563], ["In", 0.25, 0.75, 0.2563], ["Al", 0.5, 0.0, 0.2563], ["In", 0.75, 0.25, 0.2563], ["Al", 0.5, 0.5, 0.2563], ["In", 0.75, 0.75, 0.2563], ["As", 0.1142, 0.375, 0.2136], ["As", 0.3858, 0.125, 0.2136], ["As", 0.1142, 0.875, 0.2136], ["As", 0.3858, 0.625, 0.2136], ["As", 0.6142, 0.375, 0.2136], ["As", 0.8858, 0.125, 0.2136], ["As", 0.6142, 0.875, 0.2136], ["As", 0.8858, 0.625, 0.2136], ["Al", 0.0, 0.25, 0.1708], ["In", 0.25, 0.0, 0.1708], ["Al", 0.0, 0.75, 0.1708], ["In", 0.25, 0.5, 0.1708], ["Al", 0.5, 0.25, 0.1708], ["In", 0.75, 0.0, 0.1708], ["Al", 0.5, 0.75, 0.1708], ["In", 0.75, 0.5, 0.1708], ["As", 0.1142, 0.125, 0.1281], ["As", 0.3858, 0.375, 0.1281], ["As", 0.1142, 0.625, 0.1281], ["As", 0.3858, 0.875, 0.1281], ["As", 0.6142, 0.125, 0.1281], ["As", 0.8858, 0.375, 0.1281], ["As", 0.6142, 0.625, 0.1281], ["As", 0.8858, 0.875, 0.1281], ["Al", 0.0028, 0.9945, 0.087], ["In", 0.2529, 0.2523, 0.0838], ["Al", 0.9971, 0.5044, 0.085], ["In", 0.254, 0.7482, 0.0847], ["Al", 0.4951, 0.0017, 0.0855], ["In", 0.7557, 0.2484, 0.0863], ["Al", 0.4979, 0.5005, 0.0845], ["In", 0.7402, 0.761, 0.0854], ["As", 0.1143, 0.3826, 0.0432], ["As", 0.3968, 0.129, 0.0399], ["As", 0.1143, 0.8737, 0.0426], ["As", 0.3871, 0.6264, 0.0398], ["As", 0.6251, 0.3782, 0.0438], ["As", 0.8916, 0.118, 0.0451], ["As", 0.6013, 0.8804, 0.0408], ["As", 0.888, 0.6447, 0.0429], ["Al", 0.0056, 0.2466, 0.0039], ["In", 0.2229, 0.0319, 0.0058], ["Al", 0.0238, 0.7377, 0.9956], ["In", 0.2371, 0.5147, 0.9977], ["Al", 0.5401, 0.2367, 0.9971], ["In", 0.7455, 0.0093, 0.0031], ["Al", 0.5003, 0.75, 0.993], ["In", 0.7215, 0.5501, 0.0079], ["Ga", 0.0797, 0.6554, 0.7727], ["N", 0.3271, 0.8678, 0.7237], ["O", 0.6296, 0.6233, 0.4515], ["Ga", 0.3492, 0.9281, 0.4973], ["N", 0.326, 0.509, 0.9399], ["O", 0.5306, 0.0524, 0.7249], ["O", 0.5889, 0.5053, 0.9196], ["O", 0.0052, 0.771, 0.5106], ["Ga", 0.068, 0.4922, 0.8515], ["Al", 0.2583, 0.995, 0.8522], ["Ga", 0.304, 0.5629, 0.4942], ["O", 0.1367, 0.0961, 0.834], ["O", 0.3753, 0.6731, 0.8727], ["O", 0.6751, 0.6426, 0.7384], ["N", 0.9693, 0.3569, 0.8397], ["Ga", 0.7718, 0.2512, 0.9496], ["O", 0.9818, 0.3581, 0.5397], ["O", 0.089, 0.6099, 0.9827], ["O", 0.6146, 0.13, 0.4568], ["O", 0.5513, 0.4649, 0.7488], ["O", 0.7921, 0.6686, 0.9324], ["O", 0.234, 0.4705, 0.8555], ["Al", 0.5519, 0.6091, 0.7738], ["Al", 0.6282, 0.0432, 0.9301], ["O", 0.0492, 0.2216, 0.4908], ["O", 0.0701, 0.5114, 0.7935], ["O", 0.47, 0.0705, 0.9325], ["O", 0.4282, 0.861, 0.5386], ["O", 0.7763, 0.9123, 0.5296], ["N", 0.374, 0.0949, 0.5684], ["O", 0.5884, 0.266, 0.687], ["Al", 0.1431, 0.307, 0.5216], ["O", 0.8128, 0.7253, 0.4809], ["N", 0.0177, 0.2771, 0.6224], ["O", 0.8529, 0.5924, 0.5362], ["Al", 0.865, 0.0564, 0.6407], ["N", 0.7522, 0.1755, 0.7467], ["N", 0.0282, 0.1989, 0.9061], ["O", 0.6191, 0.0556, 0.807], ["Ga", 0.8759, 0.7885, 0.6334], ["Ga", 0.3031, 0.5403, 0.6631], ["O", 0.9835, 0.6896, 0.6063], ["Ga", 0.4312, 0.7444, 0.7098], ["N", 0.9388, 0.9238, 0.6481], ["O", 0.9414, 0.1226, 0.6825], ["Ga", 0.3217, 0.5816, 0.8295], ["O", 0.8448, 0.0909, 0.5896], ["Al", 0.2212, 0.0497, 0.561], ["N", 0.9921, 0.8004, 0.9467], ["Ga", 0.3394, 0.0858, 0.6233], ["Ga", 0.503, 0.0004, 0.5568], ["Ga", 0.3176, 0.8113, 0.7761], ["Ga", 0.5513, 0.3884, 0.7974], ["N", 0.6584, 0.1591, 0.9703], ["O", 0.1923, 0.7289, 0.9304], ["Ga", 0.8947, 0.8464, 0.7913], ["O", 0.1714, 0.7923, 0.6439], ["Ga", 0.6804, 0.6601, 0.6853], ["Al", 0.2026, 0.7887, 0.6958], ["N", 0.7945, 0.1977, 0.5068], ["Ga", 0.1275, 0.7756, 0.8429], ["O", 0.4497, 0.7326, 0.6053], ["O", 0.2345, 0.2707, 0.7826], ["Ga", 0.5072, 0.8497, 0.6322], ["O", 0.2636, 0.2373, 0.4923], ["N", 0.7356, 0.937, 0.9474], ["O", 0.135, 0.2935, 0.7001], ["Ga", 0.6062, 0.1382, 0.7627], ["N", 0.7602, 0.727, 0.6039], ["Al", 0.1525, 0.1539, 0.9329], ["N", 0.1566, 0.8961, 0.8745], ["Ga", 0.6714, 0.7815, 0.8356], ["Ga", 0.9209, 0.3518, 0.5888], ["O", 0.6109, 0.7208, 0.5361], ["O", 0.0477, 0.8676, 0.8027], ["Ga", 0.9909, 0.2785, 0.6747], ["N", 0.2175, 0.9991, 0.9441], ["O", 0.6389, 0.0473, 0.8791], ["O", 0.3743, 0.4021, 0.6842], ["O", 0.0115, 0.5521, 0.4696], ["Ga", 0.8346, 0.8186, 0.9368], ["Ga", 0.9597, 0.3428, 0.9147], ["O", 0.7536, 0.3161, 0.6007], ["O", 0.2153, 0.4486, 0.525], ["Al", 0.4682, 0.7193, 0.5553], ["N", 0.663, 0.3642, 0.834], ["Ga", 0.9263, 0.7533, 0.7204], ["O", 0.826, 0.4681, 0.7781], ["O", 0.4251, 0.4894, 0.4677], ["N", 0.178, 0.0412, 0.6125], ["Al", 0.8914, 0.8688, 0.4956], ["O", 0.5063, 0.2947, 0.5186], ["Al", 0.4684, 0.7894, 0.8743], ["Al", 0.6481, 0.6459, 0.9255], ["O", 0.1116, 0.0582, 0.4408], ["Ga", 0.124, 0.2225, 0.7498], ["Ga", 0.7004, 0.8204, 0.5663], ["O", 0.4908, 0.2471, 0.7814], ["O", 0.6214, 0.1177, 0.5561], ["O", 0.6052, 0.6538, 0.9765], ["Al", 0.1435, 0.2027, 0.6099], ["Ga", 0.4054, 0.1917, 0.8987], ["Ga", 0.0615, 0.6321, 0.9243], ["Ga", 0.6947, 0.623, 0.5035], ["Ga", 0.3867, 0.1923, 0.5216], ["N", 0.7159, 0.11, 0.6528], ["O", 0.5272, 0.8538, 0.8316], ["O", 0.2656, 0.2541, 0.917], ["O", 0.9636, 0.9983, 0.5164], ["Al", 0.7821, 0.6052, 0.7745], ["O", 0.2445, 0.7046, 0.4812], ["N", 0.0407, 0.0824, 0.7571], ["O", 0.8408, 0.3427, 0.6807], ["Ga", 0.5331, 0.4082, 0.699], ["O", 0.6691, 0.6451, 0.8089], ["Ga", 0.5044, 0.4568, 0.517], ["Ga", 0.8324, 0.0646, 0.5357], ["N", 0.8641, 0.1515, 0.8282], ["N", 0.7938, 0.8801, 0.8314], ["Ga", 0.748, 0.2221, 0.696], ["N", 0.2148, 0.5308, 0.6191], ["Ga", 0.7574, 0.4224, 0.6423], ["O", 0.3139, 0.1543, 0.7119], ["Al", 0.9571, 0.413, 0.7875], ["Al", 0.8615, 0.6193, 0.5856], ["Al", 0.1154, 0.9996, 0.7945], ["O", 0.1948, 0.6914, 0.5607], ["Ga", 0.5696, 0.0926, 0.674], ["O", 0.8789, 0.3627, 0.454], ["N", 0.4056, 0.5742, 0.5403], ["O", 0.9019, 0.9042, 0.7362], ["O", 0.4584, 0.7225, 0.764], ["Ga", 0.1581, 0.7865, 0.5198], ["N", 0.0665, 0.466, 0.9123], ["O", 0.4548, 0.0611, 0.4991], ["Ga", 0.3753, 0.0129, 0.709], ["O", 0.0516, 0.6508, 0.8666], ["O", 0.3886, 0.9193, 0.8796], ["Ga", 0.0982, 0.9336, 0.641], ["Ga", 0.3528, 0.2034, 0.8031], ["O", 0.166, 0.1991, 0.5587], ["N", 0.198, 0.9537, 0.5191], ["O", 0.2658, 0.9517, 0.8007], ["Ga", 0.8097, 0.3055, 0.8427], ["Al", 0.4632, 0.428, 0.9369], ["Al", 0.9143, 0.2932, 0.4982], ["O", 0.9806, 0.296, 0.7574], ["Al", 0.9363, 0.6421, 0.4981], ["N", 0.7882, 0.329, 0.9034], ["O", 0.6533, 0.4792, 0.5166], ["Ga", 0.0861, 0.0621, 0.4929], ["O", 0.1195, 0.1726, 0.9836], ["Ga", 0.6393, 0.3874, 0.8855], ["Ga", 0.1372, 0.6726, 0.6117], ["N", 0.3801, 0.1163, 0.849], ["N", 0.4245, 0.7935, 0.9485], ["Ga", 0.7054, 0.1671, 0.5995], ["O", 0.4902, 0.3239, 0.8993], ["O", 0.1245, 0.9374, 0.6955], ["O", 0.9056, 0.306, 0.9719], ["N", 0.9103, 0.6947, 0.7722], ["Ga", 0.3678, 0.941, 0.9336], ["Ga", 0.0167, 0.189, 0.8523], ["N", 0.3067, 0.6581, 0.6958], ["N", 0.2235, 0.6983, 0.8032], ["O", 0.085, 0.7181, 0.7218], ["O", 0.8343, 0.705, 0.6805], ["O", 0.4597, 0.5254, 0.8103], ["O", 0.8675, 0.4907, 0.612], ["O", 0.6435, 0.5042, 0.6685], ["Al", 0.2818, 0.2747, 0.6845], ["Al", 0.9972, 0.0016, 0.7121], ["Ga", 0.272, 0.5384, 0.5691], ["Ga", 0.893, 0.163, 0.7714], ["Ga", 0.6347, 0.1978, 0.507], ["Al", 0.1294, 0.8691, 0.9243], ["O", 0.6062, 0.7371, 0.8873], ["O", 0.4636, 0.3432, 0.9769], ["N", 0.4435, 0.0017, 0.6543], ["O", 0.9042, 0.9079, 0.4468], ["O", 0.2756, 0.2334, 0.6352], ["Ga", 0.3339, 0.6693, 0.9262], ["O", 0.5625, 0.7699, 0.6783], ["Ga", 0.5134, 0.0133, 0.8444], ["N", 0.3977, 0.9072, 0.4481], ["Ga", 0.7542, 0.0343, 0.8373], ["Ga", 0.2238, 0.4171, 0.9078], ["O", 0.5967, 0.92, 0.5925]]}, "structure_after_r2scan": {"lattice_angstrom": [[11.771, 0.0, 0.0], [0.0, 11.771, 0.0], [0.0, 0.0, 34.449]], "sites_fractional": [["Al", 0.996, 0.9801, 0.4167], ["In", 0.2145, 0.2105, 0.4298], ["Al", 0.9619, 0.4672, 0.4308], ["In", 0.2929, 0.7812, 0.4222], ["Al", 0.4914, 0.0318, 0.4432], ["In", 0.7494, 0.2286, 0.4293], ["Al", 0.521, 0.5332, 0.4299], ["In", 0.7446, 0.7442, 0.4209], ["As", 0.1077, 0.3688, 0.3894], ["As", 0.3853, 0.1315, 0.3887], ["As", 0.12, 0.8548, 0.3805], ["As", 0.3951, 0.6262, 0.3823], ["As", 0.6124, 0.3723, 0.3909], ["As", 0.8841, 0.1229, 0.3815], ["As", 0.6076, 0.8871, 0.3889], ["As", 0.8845, 0.6135, 0.3837], ["Al", 0.9995, 0.2508, 0.3417], ["In", 0.2528, 0.0011, 0.3436], ["Al", 0.9957, 0.7401, 0.3407], ["In", 0.2473, 0.4965, 0.3444], ["Al", 0.4983, 0.254, 0.3444], ["In", 0.7441, 0.9937, 0.3421], ["Al", 0.5075, 0.758, 0.3423], ["In", 0.7426, 0.4926, 0.3429], ["As", 0.1142, 0.125, 0.299], ["As", 0.3858, 0.375, 0.299], ["As", 0.1142, 0.625, 0.299], ["As", 0.3858, 0.875, 0.299], ["As", 0.6142, 0.125, 0.299], ["As", 0.8858, 0.375, 0.299], ["As", 0.6142, 0.625, 0.299], ["As", 0.8858, 0.875, 0.299], ["Al", 0.0, 0.0, 0.2563], ["In", 0.25, 0.25, 0.2563], ["Al", 0.0, 0.5, 0.2563], ["In", 0.25, 0.75, 0.2563], ["Al", 0.5, 0.0, 0.2563], ["In", 0.75, 0.25, 0.2563], ["Al", 0.5, 0.5, 0.2563], ["In", 0.75, 0.75, 0.2563], ["As", 0.1142, 0.375, 0.2136], ["As", 0.3858, 0.125, 0.2136], ["As", 0.1142, 0.875, 0.2136], ["As", 0.3858, 0.625, 0.2136], ["As", 0.6142, 0.375, 0.2136], ["As", 0.8858, 0.125, 0.2136], ["As", 0.6142, 0.875, 0.2136], ["As", 0.8858, 0.625, 0.2136], ["Al", 0.0, 0.25, 0.1708], ["In", 0.25, 0.0, 0.1708], ["Al", 0.0, 0.75, 0.1708], ["In", 0.25, 0.5, 0.1708], ["Al", 0.5, 0.25, 0.1708], ["In", 0.75, 0.0, 0.1708], ["Al", 0.5, 0.75, 0.1708], ["In", 0.75, 0.5, 0.1708], ["As", 0.1142, 0.125, 0.1281], ["As", 0.3858, 0.375, 0.1281], ["As", 0.1142, 0.625, 0.1281], ["As", 0.3858, 0.875, 0.1281], ["As", 0.6142, 0.125, 0.1281], ["As", 0.8858, 0.375, 0.1281], ["As", 0.6142, 0.625, 0.1281], ["As", 0.8858, 0.875, 0.1281], ["Al", 0.0019, 0.995, 0.0864], ["In", 0.2521, 0.2526, 0.0836], ["Al", 0.997, 0.5044, 0.0847], ["In", 0.2533, 0.7489, 0.0844], ["Al", 0.4948, 0.0013, 0.0849], ["In", 0.7549, 0.2487, 0.0864], ["Al", 0.4966, 0.5011, 0.0844], ["In", 0.7409, 0.7604, 0.085], ["As", 0.1129, 0.382, 0.042], ["As", 0.3941, 0.1285, 0.0391], ["As", 0.1119, 0.8724, 0.0414], ["As", 0.3868, 0.6273, 0.0386], ["As", 0.6212, 0.3751, 0.0435], ["As", 0.8892, 0.1181, 0.0443], ["As", 0.5996, 0.8783, 0.0398], ["As", 0.8867, 0.6432, 0.0413], ["Al", 0.0029, 0.2455, 0.0032], ["In", 0.2203, 0.0313, 0.0041], ["Al", 0.0217, 0.7368, 0.994], ["In", 0.2356, 0.5151, 0.9968], ["Al", 0.5363, 0.2357, 0.9961], ["In", 0.7434, 0.0083, 0.0019], ["Al", 0.4992, 0.7488, 0.9909], ["In", 0.7179, 0.5466, 0.008], ["Ga", 0.0748, 0.6544, 0.7718], ["N", 0.3221, 0.8633, 0.7226], ["O", 0.6257, 0.6228, 0.4493], ["Ga", 0.346, 0.9262, 0.4953], ["N", 0.3221, 0.5082, 0.9383], ["O", 0.5267, 0.0495, 0.7239], ["O", 0.5844, 0.5049, 0.9178], ["O", 0.0017, 0.7694, 0.5086], ["Ga", 0.0619, 0.4896, 0.8502], ["Al", 0.2549, 0.9939, 0.8512], ["Ga", 0.3, 0.5601, 0.493], ["O", 0.1328, 0.0976, 0.8325], ["O", 0.37, 0.6719, 0.8709], ["O", 0.6687, 0.6397, 0.7369], ["N", 0.9642, 0.355, 0.8372], ["Ga", 0.7682, 0.2489, 0.9488], ["O", 0.9774, 0.3537, 0.5387], ["O", 0.0887, 0.6106, 0.9808], ["O", 0.6089, 0.1298, 0.4558], ["O", 0.5463, 0.461, 0.7476], ["O", 0.7902, 0.6698, 0.9272], ["O", 0.2281, 0.4682, 0.8538], ["Al", 0.5461, 0.6055, 0.7731], ["Al", 0.6243, 0.042, 0.9292], ["O", 0.0454, 0.2206, 0.4888], ["O", 0.064, 0.5099, 0.7916], ["O", 0.4659, 0.069, 0.9309], ["O", 0.4247, 0.858, 0.5364], ["O", 0.7718, 0.9094, 0.5277], ["N", 0.3696, 0.0901, 0.5675], ["O", 0.5851, 0.2629, 0.6848], ["Al", 0.1386, 0.3032, 0.5208], ["O", 0.8093, 0.7225, 0.4795], ["N", 0.0134, 0.2738, 0.6209], ["O", 0.8474, 0.5882, 0.5344], ["Al", 0.8608, 0.0506, 0.6392], ["N", 0.7477, 0.1696, 0.7449], ["N", 0.0231, 0.1981, 0.9049], ["O", 0.6134, 0.0542, 0.8062], ["Ga", 0.8713, 0.7817, 0.6319], ["Ga", 0.2988, 0.5359, 0.6617], ["O", 0.9787, 0.6827, 0.6047], ["Ga", 0.4261, 0.7399, 0.7091], ["N", 0.9337, 0.9179, 0.6444], ["O", 0.9385, 0.1166, 0.6807], ["Ga", 0.3158, 0.5802, 0.8285], ["O", 0.8402, 0.0881, 0.5879], ["Al", 0.2171, 0.0442, 0.5602], ["N", 0.9895, 0.7975, 0.9447], ["Ga", 0.3341, 0.0821, 0.6229], ["Ga", 0.4978, 0.9959, 0.5562], ["Ga", 0.3128, 0.8094, 0.7755], ["Ga", 0.5457, 0.3856, 0.7968], ["N", 0.6541, 0.1574, 0.969], ["O", 0.1885, 0.7281, 0.9266], ["Ga", 0.8889, 0.8445, 0.79], ["O", 0.1661, 0.7884, 0.6426], ["Ga", 0.6756, 0.6557, 0.6842], ["Al", 0.1974, 0.7849, 0.6946], ["N", 0.7895, 0.1948, 0.5047], ["Ga", 0.1221, 0.7743, 0.8418], ["O", 0.443, 0.7309, 0.6035], ["O", 0.2335, 0.2696, 0.7794], ["Ga", 0.5026, 0.8454, 0.6312], ["O", 0.2599, 0.2344, 0.4915], ["N", 0.7337, 0.9373, 0.9455], ["O", 0.131, 0.288, 0.6985], ["Ga", 0.602, 0.1357, 0.762], ["N", 0.7558, 0.7224, 0.6017], ["Al", 0.1481, 0.1534, 0.9317], ["N", 0.1492, 0.8973, 0.8722], ["Ga", 0.6653, 0.7795, 0.8345], ["Ga", 0.9151, 0.3471, 0.5878], ["O", 0.6061, 0.7168, 0.5344], ["O", 0.0422, 0.8659, 0.8007], ["Ga", 0.9866, 0.2732, 0.6733], ["N", 0.2138, 0.9985, 0.9418], ["O", 0.6342, 0.0452, 0.8781], ["O", 0.3712, 0.3978, 0.6821], ["O", 0.0082, 0.5496, 0.4684], ["Ga", 0.8316, 0.8181, 0.9352], ["Ga", 0.9561, 0.3417, 0.9151], ["O", 0.7471, 0.3108, 0.5995], ["O", 0.2102, 0.4447, 0.5237], ["Al", 0.4635, 0.7162, 0.5537], ["N", 0.6598, 0.3634, 0.8327], ["Ga", 0.922, 0.7512, 0.719], ["O", 0.8209, 0.4669, 0.7749], ["O", 0.4201, 0.4876, 0.4659], ["N", 0.1739, 0.0369, 0.6115], ["Al", 0.8876, 0.8666, 0.4939], ["O", 0.5007, 0.2922, 0.5179], ["Al", 0.4629, 0.7884, 0.873], ["Al", 0.6456, 0.645, 0.9237], ["O", 0.1088, 0.0572, 0.4397], ["Ga", 0.1175, 0.2222, 0.7492], ["Ga", 0.6958, 0.8166, 0.5645], ["O", 0.4854, 0.2444, 0.7801], ["O", 0.6163, 0.1133, 0.5548], ["O", 0.6059, 0.6542, 0.9747], ["Al", 0.1388, 0.1982, 0.6087], ["Ga", 0.4009, 0.1907, 0.8979], ["Ga", 0.0561, 0.6325, 0.9228], ["Ga", 0.6907, 0.6198, 0.5018], ["Ga", 0.382, 0.1882, 0.5212], ["N", 0.7115, 0.1042, 0.6515], ["O", 0.5212, 0.8524, 0.83], ["O", 0.2603, 0.2535, 0.9152], ["O", 0.9585, 0.9975, 0.514], ["Al", 0.7764, 0.6038, 0.773], ["O", 0.2412, 0.7018, 0.4798], ["N", 0.0363, 0.0815, 0.7564], ["O", 0.8363, 0.337, 0.6787], ["Ga", 0.5288, 0.4034, 0.6982], ["O", 0.664, 0.6431, 0.8073], ["Ga", 0.499, 0.4538, 0.5153], ["Ga", 0.8273, 0.0619, 0.5342], ["N", 0.8588, 0.1492, 0.8271], ["N", 0.787, 0.8787, 0.8292], ["Ga", 0.7437, 0.2172, 0.6945], ["N", 0.211, 0.5271, 0.6176], ["Ga", 0.7515, 0.4173, 0.6411], ["O", 0.3122, 0.1489, 0.7085], ["Al", 0.951, 0.4119, 0.7857], ["Al", 0.8565, 0.6139, 0.5839], ["Al", 0.1102, 0.9982, 0.7942], ["O", 0.1891, 0.6873, 0.5592], ["Ga", 0.5656, 0.0877, 0.6732], ["O", 0.8762, 0.3601, 0.4524], ["N", 0.4011, 0.5708, 0.5388], ["O", 0.8973, 0.902, 0.7343], ["O", 0.4524, 0.7181, 0.7628], ["Ga", 0.1546, 0.784, 0.5185], ["N", 0.0617, 0.466, 0.9104], ["O", 0.4481, 0.0596, 0.4969], ["Ga", 0.3726, 0.0076, 0.7083], ["O", 0.0451, 0.6492, 0.8645], ["O", 0.3826, 0.9177, 0.8781], ["Ga", 0.0926, 0.9294, 0.64], ["Ga", 0.3473, 0.2023, 0.8027], ["O", 0.1605, 0.1935, 0.5573], ["N", 0.1943, 0.9512, 0.5173], ["O", 0.2612, 0.9507, 0.7993], ["Ga", 0.8055, 0.3031, 0.8426], ["Al", 0.4589, 0.427, 0.9352], ["Al", 0.91, 0.2912, 0.4969], ["O", 0.9742, 0.2947, 0.7553], ["Al", 0.9327, 0.6395, 0.497], ["N", 0.7845, 0.3266, 0.9022], ["O", 0.6479, 0.4745, 0.5121], ["Ga", 0.0833, 0.0605, 0.4919], ["O", 0.1162, 0.172, 0.9822], ["Ga", 0.6346, 0.386, 0.8844], ["Ga", 0.1326, 0.6686, 0.6106], ["N", 0.3751, 0.1153, 0.8481], ["N", 0.4224, 0.7917, 0.9463], ["Ga", 0.7002, 0.1616, 0.5986], ["O", 0.4846, 0.3237, 0.8968], ["O", 0.1188, 0.9342, 0.6942], ["O", 0.9027, 0.3039, 0.9705], ["N", 0.905, 0.6935, 0.7705], ["Ga", 0.3644, 0.9396, 0.9324], ["Ga", 0.0115, 0.1881, 0.8513], ["N", 0.302, 0.6556, 0.6935], ["N", 0.2181, 0.6965, 0.8017], ["O", 0.0799, 0.7141, 0.7201], ["O", 0.829, 0.7018, 0.6792], ["O", 0.4536, 0.5217, 0.809], ["O", 0.8606, 0.4856, 0.6103], ["O", 0.6379, 0.5, 0.6668], ["Al", 0.2779, 0.2709, 0.683], ["Al", 0.9941, 0.0002, 0.7121], ["Ga", 0.267, 0.5353, 0.5677], ["Ga", 0.8871, 0.1617, 0.7708], ["Ga", 0.6292, 0.1956, 0.5064], ["Al", 0.125, 0.8685, 0.9222], ["O", 0.6004, 0.7351, 0.8854], ["O", 0.4604, 0.3394, 0.9742], ["N", 0.44, 0.9966, 0.6529], ["O", 0.8996, 0.905, 0.4448], ["O", 0.2713, 0.2303, 0.6335], ["Ga", 0.3298, 0.6678, 0.9249], ["O", 0.5567, 0.764, 0.6766], ["Ga", 0.5079, 0.0122, 0.8438], ["N", 0.3944, 0.9057, 0.4458], ["Ga", 0.7484, 0.0321, 0.8366], ["Ga", 0.2192, 0.417, 0.9066], ["O", 0.5924, 0.9151, 0.5911]]}, "definitions": "The barrier for holes is the channel's valence edge less the insulator's, and that for electrons is the insulator's conduction edge less the channel's. By our own rule, the glass's valence edge passes over one filled level for every 20 anions, which in oxides usually puts it 0.2 to 0.7 eV under the highest, and with nitrogen can put it further. Its conduction edge passes over up to as many empty levels that are spread over fewer than ten atoms.", "run_times": ["r²SCAN and HSE06 on the channel's crystal in our DFT code (8 atoms): 322 s on 16 vCPUs (Intel Xeon).", "melt, quench and vibrations of the glass with PET-MAD, 6 runs (129 atoms): 3,050 to 4,004 s each on 4 vCPUs (AMD EPYC).", "r²SCAN relaxation of the glass in our DFT code, 6 runs (129 atoms): 147 to 541 s each on 16 vCPUs (AMD EPYC, Intel Xeon).", "levels of the glass in our DFT code, once with HSE06 and twice with dielectric-dependent PBE0, 6 runs (129 atoms): 323 to 1,130 s each on 16 vCPUs (AMD EPYC, Intel Xeon).", "melt and quench of the insulator on the channel with PET-MAD, 10 runs (276 atoms): 1,274 to 2,020 s each on 16 vCPUs (AMD EPYC).", "r²SCAN relaxation of the stack in our DFT code, 10 runs (276 atoms): 225 to 588 s each on 16 vCPUs (AMD EPYC, Intel Xeon)."]}